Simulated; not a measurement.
{"formula": "MgMnGa2O6", "space_group": "R3", "property": "phonon spectrum", "method": {"name": "harmonic phonons by finite displacements in r²SCAN+U", "program": "The DFT code for the forces and phonopy 4.13 for the interpolation, with our own scripts for the force constants and sums", "known_error": "In our tests of r²SCAN on magnetic insulators, mostly with a U, the highest optical frequency at Γ, without any longitudinal shift, was typically 1% from the measured one and at worst 35% (17 crystals), and the entropy, which lacks the spins' part, up to 22% too low (4)."}, "notes": ["The force constants are from frozen waves at 8 distinct wavevectors, on a superlattice that is at least 9 Å across.", "Its magnetic state has less symmetry than its space group, as has any distortion that comes with it, which can split modes, and where it makes two kinds of one named point, the softer is listed.", "The LO–TO splitting is from Born charges and ε∞ found by perturbation theory with PBEsol+U, on the crystal as relaxed in PBEsol+U, with a U of 3.9 eV on Mn, so the longitudinal modes and the highest frequency are less sure than the rest.", "The optical frequencies at Γ are without the shift of the longitudinal modes.", "On a superlattice under 10 Å across the displacements may be off by 5% or more, since it has few of the long waves on which they rest.", "The sums over the modes are given whether or not the crystal survives to each temperature, and leave out anharmonicity, thermal expansion and the spins' part.", "An instability between the calculated wavevectors could be missed, as could a weak one to a uniform strain.", "The Debye temperature is that of a Debye spectrum with the same mean frequency, and can lie far from the usual one, which rests on the sound waves.", "The dispersion's lines are in the reciprocal axes of the conventional cell, and run from Γ up to the wave that doubles the primitive cell. A point with * is interpolated, which is least sure for the lowest branches, and can make a real mode imaginary. At ζ = 0 the longitudinal modes have their shift for that direction. On a superlattice under 10 Å across, a low mode with * can be off by half or more, as one was in our test of HfVGe. The moments make some equivalent directions unlike. Each line is only one of those, and its indices don't say which.", "Wavevectors q are in the reciprocal axes of the conventional cell.", "The remaining notes are on the crystal's structure and ground state.", "In our tests on oxides, the gap in r²SCAN with a U missed measured ones by 0.5 eV on average, and was about as often too wide as too narrow.", "r²SCAN+U can choose the wrong magnetic order, or give one to a crystal that really has none."], "structure": {"cell": {"a": 4.978, "c": 13.484}, "sites": [["Mg", "3a", 0, 0, 0], ["Mn", "3a", 0, 0, 0.4882], ["Ga", "3a", 0, 0, 0.2841], ["Ga", "3a", 0, 0, 0.7919], ["O", "9b", 0.0125, 0.7137, 0.3967], ["O", "9b", 0.0241, 0.3459, 0.5581]], "relaxed_in": "r²SCAN+U (U = 1.7 eV on Mn)", "starting_structure": "a calculated one from the Alexandria database"}, "values": {"has_imaginary_modes": false, "highest_frequency_cm-1": 716, "optical_frequencies_at_gamma_cm-1": [182, 224, 224, 239, 285, 285, 321, 321, 323, 345, 345, 406, 406, 423, 454, 464, 464, 516, 516, 524, 554, 580, 580, 654, 654, 655, 684], "highest_longitudinal_frequency_at_gamma_cm-1": 705, "frequencies_at_zone_boundary_cm-1": {"q = (0, 0, 3/2)": [125, 125, 167, 167, 181, 198, 275, 306, 306, 323, 330, 330, 376, 376, 381, 381, 425, 437, 459, 459, 532, 532, 546, 602, 602, 625, 625, 654, 689, 716], "q = (1/2, 0, 1/2)": [136, 143, 150, 167, 189, 200, 262, 279, 291, 313, 322, 340, 349, 357, 374, 418, 425, 443, 455, 474, 514, 542, 556, 560, 592, 602, 663, 668, 694, 703], "q = (0, 1/2, 1)": [136, 158, 168, 180, 186, 231, 249, 258, 264, 289, 317, 342, 361, 378, 395, 406, 417, 431, 458, 473, 535, 545, 564, 577, 600, 616, 636, 661, 677, 700]}, "dispersion_cm-1": {"(ζ, 0, 0)": {"ζ = 0": [0, 0, 0, 182, 224, 224, 239, 285, 293, 321, 323, 324, 345, 366, 406, 408, 423, 454, 464, 470, 516, 524, 554, 577, 580, 647, 654, 655, 684, 705], "ζ = 3/4*": [115, 138, 166, 182, 192, 205, 256, 276, 299, 308, 326, 334, 363, 372, 381, 404, 421, 434, 466, 483, 519, 537, 548, 580, 596, 616, 646, 663, 686, 704], "ζ = 3/2": [136, 158, 168, 180, 186, 231, 249, 258, 264, 289, 317, 342, 361, 378, 395, 406, 417, 431, 458, 473, 535, 545, 564, 577, 600, 616, 636, 661, 677, 700]}, "(ζ, ζ, 0)": {"ζ = 0": [0, 0, 0, 182, 224, 224, 239, 285, 293, 321, 323, 324, 345, 366, 406, 408, 423, 454, 464, 470, 516, 524, 554, 577, 580, 647, 654, 655, 684, 705], "ζ = 1/3*": [145, 157, 163, 170, 182, 200, 250, 262, 295, 302, 318, 336, 362, 370, 383, 407, 424, 440, 456, 475, 524, 543, 558, 568, 592, 605, 652, 673, 681, 702], "ζ = 1/2": [136, 158, 168, 180, 186, 231, 249, 258, 264, 289, 317, 342, 361, 378, 395, 406, 417, 431, 458, 473, 535, 545, 564, 577, 600, 616, 636, 661, 677, 700]}, "(0, 0, ζ)": {"ζ = 0": [0, 0, 0, 182, 224, 224, 268, 285, 285, 321, 321, 345, 345, 390, 406, 406, 423, 456, 464, 464, 516, 516, 538, 580, 580, 652, 654, 654, 678, 698], "ζ = 3/4*": [79, 79, 141, 185, 193, 205, 258, 290, 302, 315, 333, 351, 365, 367, 396, 401, 416, 452, 454, 474, 517, 528, 541, 583, 589, 642, 646, 652, 684, 708], "ζ = 3/2": [125, 125, 167, 167, 181, 198, 275, 306, 306, 323, 330, 330, 376, 376, 381, 381, 425, 437, 459, 459, 532, 532, 546, 602, 602, 625, 625, 654, 689, 716]}}, "density_of_states": {"bin_width_cm-1": 40, "percent_of_modes": [0, 0, 2, 5, 9, 3, 6, 8, 8, 8, 8, 7, 2, 8, 7, 4, 7, 6]}, "mean_frequency_cm-1": 406, "mean_frequency_by_element_cm-1": {"Mg": 342, "Mn": 354, "Ga": 229, "O": 484}, "debye_temperature_of_the_mean_frequency_K": 779, "widest_gap_cm-1": 20, "branch_groups": [{"branches": 6, "range_cm-1": [0, 231], "kinetic_energy_percent": {"Ga": 68, "O": 15, "Mn": 10}}, {"branches": 14, "range_cm-1": [239, 489], "kinetic_energy_percent": {"O": 58, "Mg": 17, "Mn": 13, "Ga": 12}}, {"branches": 10, "range_cm-1": [509, 716], "kinetic_energy_percent": {"O": 89}}], "zero_point_energy_meV_per_atom": 75.5, "vibrational_free_energy_meV_per_atom": {"50 K": 75, "100 K": 75, "200 K": 69, "298 K": 57, "600 K": -14, "1000 K": -164}, "vibrational_entropy_J_per_K_mol_atoms": {"50 K": 0.4, "100 K": 2.4, "200 K": 8.7, "298 K": 15.0, "600 K": 29.5, "1000 K": 41.6}, "isochoric_heat_capacity_J_per_K_mol_atoms": {"50 K": 1.2, "100 K": 5.3, "200 K": 13.3, "298 K": 18.0, "600 K": 22.8, "1000 K": 24.1}, "isochoric_specific_heat_at_298_K_J_per_g_K": 0.572, "mean_on_site_force_constant_N_per_m": {"Mg": 184, "Mn": 485, "Ga": 269, "O": 242}, "rms_displacement_along_one_axis_at_298_K_Å": {"Mg": 0.067, "Mn": 0.052, "Ga": 0.06, "O": 0.066}, "rms_displacement_along_one_axis_at_0_K_Å": {"Mg": 0.048, "Mn": 0.033, "Ga": 0.036, "O": 0.05}, "rms_displacement_by_axis_at_298_K_Å": {"Mg": {"c": 0.071, "perpendicular to c": 0.066}, "Mn": {"c": 0.053, "perpendicular to c": 0.051}, "Ga": {"c": 0.063, "perpendicular to c": 0.058}, "O": {"c": 0.069, "perpendicular to c": 0.064}}}, "ground_state": {"method": "r²SCAN+U", "program": "dft", "energy_above_hull_meV_per_atom": 26, "magnetic_order": "antiferromagnetic"}, "notes_on_the_results": {"notes": ["The zone's boundary is listed only where a wave doubles the cell. The softest mode there has 52% of its kinetic energy on Ga, 24% on Mn and 23% on O, and moves the atoms mostly perpendicular to c.", "The forces are those of its calculated antiferromagnetic order at 0 K."]}, "run_times": {"this_property": ["r²SCAN+U single point, 280 runs (spin-polarised): from 13 s (20 atoms, 96 k-points) to 59 s (40 atoms, 48 k-points) on 16 vCPUs (AMD EPYC), summing to 2.9 h.", "PBEsol+U single point (20 atoms, 60 k-points, spin-polarised): 34 s on 4 vCPUs (AMD EPYC).", "PBEsol+U single point (20 atoms, 210 k-points, spin-polarised): 29 s on 16 vCPUs (AMD EPYC).", "PBEsol+U relaxation (20 atoms, 60 k-points, spin-polarised, 5 steps): 18 s on 16 vCPUs (AMD EPYC).", "PBEsol+U single point with band energies, 3 runs (20 atoms, 210 k-points, spin-polarised): from 37 s (bands at 30 k-points) to 54 s (bands at 193 k-points) on 16 vCPUs (AMD EPYC), summing to 2.3 min.", "PBEsol+U DFPT permittivity and Born charges with their ground state (20 atoms, 90 k-points, further k-points of its own for the field's response, spin-polarised): 1.9 min on 16 vCPUs (AMD EPYC).", "phonopy, phonon spectrum and thermal properties from given force constants (10 atoms): 7 s on 4 vCPUs (AMD EPYC).", "phonopy, phonon density of states from given force constants (10 atoms): 4 s on 4 vCPUs (AMD EPYC).", "phonopy, phonon dispersion from given force constants (10 atoms): 2 s on 4 vCPUs (AMD EPYC).", "Together these used 48 vCPU-hours."]}}